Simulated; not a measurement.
{"formula": "YMg11Rh", "space_group": "C2/m", "property": "relaxed structure and formation energy", "method": {"name": "r²SCAN", "program": "dft", "known_error": "On alloys and other crystals with few anions or none in our tests, it missed measured formation enthalpies by 0.05 eV per atom and volumes by 1.5% on average. Its competing phases and elements may have used any of our builds. Put on one zero, their energies agreed within 0.13 meV per atom in nine of ten, but about one magnetic run in fifty ended in another state."}, "notes": ["A learned potential took the relaxation's first steps, and DFT finished it. No distortion of lower symmetry was looked for, except any that an order of spins or orbitals brings, so the crystal may be unstable against one.", "The hull is built from a list of measured and predicted phases of these elements, in the same method. Most of those were relaxed by a learned potential and then loosely by DFT, which in a few left the potential's cell as it was.", "In our tests the cohesive energies of 22 transition metals missed by 0.4 eV per atom on average, and a compound carries its elements' errors in proportion.", "The states at the Fermi level are averaged over about 0.1 eV.", "A label such as Mg1 counts that element's sites, in the structure's order.", "The formation energy is relative to hcp Y (ferromagnetic in r²SCAN, unlike the real metal; the moments lower that metal by about 40 meV per Y atom), hcp Mg and fcc Rh.", "Our list of phases has no other structure of this formula, so none was compared."], "structure": {"cell": {"a": 5.69, "b": 14.172, "c": 7.606, "beta": 111.55}, "sites": [["Y", "2a", 0, 0, 0], ["Mg", "2c", 0, 0, 0.5], ["Mg", "4e", 0.25, 0.25, 0], ["Mg", "8j", 0.0944, 0.3983, 0.2197], ["Mg", "8j", 0.1986, 0.1657, 0.3605], ["Rh", "2d", 0, 0.5, 0.5]], "relaxed_in": "r²SCAN", "before_relaxation": {"source": "a calculated one from the Alexandria database", "space_group": "C2/m", "cell": {"a": 5.659, "b": 14.36, "c": 7.629, "beta": 111.46}, "sites": [["Y", "2a", 0, 0, 0], ["Mg", "2c", 0, 0, 0.5], ["Mg", "4e", 0.25, 0.25, 0], ["Mg", "8j", 0.0941, 0.399, 0.2188], ["Mg", "8j", 0.1966, 0.1653, 0.3612], ["Rh", "2d", 0, 0.5, 0.5]]}}, "values": {"formation_energy_eV_per_atom": -0.125, "energy_above_hull_meV_per_atom": 36, "cohesive_energy_eV_per_atom": 2.31, "band_gap_eV": 0.0, "states_at_fermi_level_per_eV_per_atom": 0.56, "unenhanced_sommerfeld_coefficient_mJ_per_K2_per_mol_of_atoms": 1.33, "density_g_per_cm3": 2.67, "volume_Å3_per_atom": 21.94, "magnetic_order": "none", "dimensions_of_bonding": 3, "is_polar": false, "nearest_neighbours_Å": {"Mg–Rh": 2.78, "Mg–Mg": 2.85, "Y–Mg": 3.47}, "neighbours": {"Y": "18 Mg at 3.47 to 3.82 Å and 2 Rh at 3.82 Å", "Mg1": "2 Rh at 2.85 Å, 8 Mg (4 at 2.89 and 4 at 2.97 Å) and 2 Y at 3.80 Å [icosahedron]", "Mg2": "10 Mg at 2.85 to 3.21 Å and 2 Y at 3.82 Å [icosahedron]", "Mg3": "1 Rh at 2.78 Å, 9 Mg at 2.88 to 3.45 Å and 2 Y at 3.49 and 3.61 Å [distorted icosahedron]", "Mg4": "1 Rh at 2.87 Å, 12 Mg at 2.97 to 3.71 Å and 1 Y at 3.47 Å", "Rh": "10 Mg (4 at 2.78, 2 at 2.85 and 4 at 2.87 Å) and 2 Y at 3.82 Å [icosahedron]"}, "lowest_mixture_of_other_formulas": [{"formula": "Mg44Rh7", "space_group": "F-43m", "share_of_atoms": 0.467, "formation_energy_eV_per_atom": -0.228, "structure_is_from": "the Materials Project"}, {"formula": "Y6Mg23Rh", "space_group": "Fm-3m", "share_of_atoms": 0.385, "formation_energy_eV_per_atom": -0.142, "structure_is_by_analogy": true}, {"formula": "Mg", "share_of_atoms": 0.148}], "energy_above_that_mixture_meV_per_atom": 36}, "notes_on_the_results": {"notes": ["No lower state came from starting with parallel or opposed spins."]}, "run_times": {"relaxation_and_ground_state": ["The learned potential PET-MAD, first guess at the structure, which DFT may not use (13 atoms): 15 s on 4 vCPUs (AMD EPYC).", "r²SCAN single point, 3 runs (13 atoms): from 14 s (144 k-points, light settings) to 19 s (36 k-points, spin-polarised) on 4 vCPUs (AMD EPYC), summing to 49 s.", "r²SCAN single point, 8 runs: from 8 s (13 atoms, 160 k-points, light settings) to 28 s (26 atoms, 72 k-points, spin-polarised, light settings) on 16 vCPUs (AMD EPYC), summing to 2.4 min.", "r²SCAN relaxation, 2 runs (13 atoms, 4 steps): 13 s (160 k-points) and 19 s (375 k-points) on 16 vCPUs (AMD EPYC).", "r²SCAN single point with band energies (13 atoms, 192 k-points, bands at 243 k-points): 15 s on 16 vCPUs (AMD EPYC).", "Together these used 56 vCPU-minutes."]}}